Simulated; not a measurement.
{"formula": "Ga2SeO6", "space_group": "P4_2/mnm", "property": "elastic stiffness", "method": {"name": "r²SCAN, from the stresses under strains of about 1% with the atoms relaxed, at 0 K", "program": "dft", "known_error": "In our tests of r²SCAN on semiconductors and insulators without moments, the bulk modulus was typically 6% from the measured one (167 crystals), and the shear modulus 4%, mostly too high (57)."}, "notes": ["The constants are the independent ones, in Voigt's notation, with x along a and y in the plane of a and b.", "The first three moduli are a polycrystal's, as Hill's means of Reuss's and Voigt's bounds, and they give the sound speeds and the Debye temperature. The hydrostatic bulk modulus is a single crystal's, in the limit of zero pressure. The minimum conductivity is Cahill's estimate of what vibrations alone would carry in the same solid fully disordered, at high temperature, and isn't the crystal's.", "An elastically stable crystal can still have unstable vibrations."], "values": {"bulk_modulus_GPa": 216, "shear_modulus_GPa": 113, "young_modulus_GPa": 290, "poisson_ratio": 0.28, "elastically_stable": true, "elastic_constants_GPa": {"C11": 278, "C12": 174, "C13": 148, "C33": 490, "C44": 117, "C66": 198}, "density_g_per_cm3": 6.03, "hydrostatic_bulk_modulus_GPa": 211, "bulk_modulus_bounds_GPa": [211, 221], "shear_modulus_bounds_GPa": [102, 125], "universal_anisotropy_index": 1.1, "bulk_over_shear_modulus": 1.9, "young_moduli_along_x_y_z_GPa": [162, 162, 392], "linear_compressibilities_along_x_y_z_per_TPa": [1.93, 1.93, 0.88], "longitudinal_sound_speed_km_per_s": 7.8, "transverse_sound_speed_km_per_s": 4.34, "mean_sound_speed_km_per_s": 4.83, "debye_temperature_K": 676, "minimum_lattice_thermal_conductivity_W_per_m_K": 2.0}, "structure": {"cell": {"a": 4.462, "c": 8.696}, "sites": [["Ga", "4e", 0, 0, 0.3349], ["Se", "2a", 0, 0, 0], ["O", "4f", 0.2893, 0.2893, 0], ["O", "8j", 0.3122, 0.3122, 0.3443]], "relaxed_in": "r²SCAN", "starting_structure": "a calculated one from the Open Quantum Materials Database"}, "ground_state": {"method": "r²SCAN", "program": "dft", "energy_above_hull_meV_per_atom": 60, "magnetic_order": "none"}, "notes_on_the_results": {"notes": ["The remaining notes are on the crystal's structure and ground state.", "At its size, the gap in r²SCAN is typically 20 to 40% too narrow, by our tests, and can be under half the real one."]}, "run_times": {"this_property": ["r²SCAN relaxation in a fixed cell for the elastic constants, 4 runs (18 atoms, 100 k-points, 5 steps): 7 to 16 s each on 16 vCPUs, summing to 48 s.", "r²SCAN relaxation in a fixed cell for the elastic constants (18 atoms, 100 k-points, 1 step): 14 s on 4 vCPUs (Intel Xeon).", "Together these used 14 vCPU-minutes."]}}